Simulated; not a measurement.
{"formula": "C3H6F3O3SSe2", "space_group": "P-1", "property": "orbital make-up of the electronic states", "method": {"name": "r²SCAN+rVV10, with Löwdin's projections of the states", "program": "our DFT code", "known_error": "In our tests on 61 crystals, our DFT code and VASP agreed within 0.05 eV on a centre and 1 point on a share nine times in ten, but another choice of orbitals often changes a share by 10 to 60% of itself, and typically moves a centre by 0.1 eV, or by 0.3 for an early metal's d and 0.7 for a metal's p."}, "notes": ["Our DFT code projects the states on free atoms' orbitals, made orthogonal by Löwdin's method, and our own script averages over energy, so counts and shares are approximate.", "A shell's centre is the mean energy of the middle 80% of its filled states, over all its element's atoms, and its marks are the means around their 10% and 90% points. Its count includes its share of the bonds, so a formally empty shell has one too.", "Energies are from the valence-band top, and states are counted down to −12 eV. A shell may have gaps between its marks, so its centre is a mean and needn't be a level. Weight in a distant band can pull a mark far out, and the centre too.", "The shares of the highest filled and the lowest empty state are means over any states that are degenerate with them. Those within 0.3 eV can differ, since a flatter band nearby can outweigh that state.", "The rest of the states lies in shells that aren't named, such as most elements' outer s, or in no orbital, as between the atoms.", "These states are calculated without spin–orbit coupling, which would split Se 4p."], "caution": "Some of these results are doubtful; see the notes after them.", "structure": {"cell": {"a": 7.173, "b": 7.363, "c": 9.65, "alpha": 76.43, "beta": 75.63, "gamma": 64.36}, "sites": [["C", "2i", 0.0919, 0.4931, 0.2891], ["C", "2i", 0.1732, 0.7815, 0.7989], ["C", "2i", 0.3649, 0.8337, 0.4322], ["H", "2i", 0.0741, 0.4735, 0.6979], ["H", "2i", 0.0674, 0.8585, 0.7208], ["H", "2i", 0.1178, 0.6148, 0.3161], ["H", "2i", 0.1768, 0.3464, 0.3488], ["H", "2i", 0.2564, 0.8718, 0.8056], ["H", "2i", 0.2807, 0.6289, 0.7773], ["O", "2i", 0.2622, 0.8776, 0.1833], ["O", "2i", 0.3681, 0.3101, 0.792], ["O", "2i", 0.4691, 0.0596, 0.2026], ["Se", "2i", 0.0089, 0.2351, 0.0159], ["Se", "2i", 0.2219, 0.4669, 0.0878], ["S", "2i", 0.4406, 0.8697, 0.2335], ["F", "2i", 0.206, 1.0033, 0.4749], ["F", "2i", 0.3008, 0.6801, 0.4768], ["F", "2i", 0.4753, 0.208, 0.5015]], "relaxed_in": "r²SCAN+rVV10", "starting_structure": "a measured one from the Crystallography Open Database"}, "values": {"filled_shells": {"C 2p": {"electrons_per_atom": 2.7, "centre_eV": -5.14, "lower_mark_eV": -9.7, "upper_mark_eV": -2.6}, "H 1s": {"electrons_per_atom": 0.7, "centre_eV": -5.8, "lower_mark_eV": -11.3, "upper_mark_eV": -3.1}, "O 2p": {"electrons_per_atom": 4.8, "centre_eV": -3.14, "lower_mark_eV": -6.8, "upper_mark_eV": -1.0}, "Se 4p": {"electrons_per_atom": 3.6, "centre_eV": -2.82, "lower_mark_eV": -6.3, "upper_mark_eV": -0.4}, "S 3p": {"electrons_per_atom": 1.4, "centre_eV": -6.35, "lower_mark_eV": -10.0, "upper_mark_eV": -4.4}, "F 2p": {"electrons_per_atom": 5.1, "centre_eV": -6.16, "lower_mark_eV": -9.6, "upper_mark_eV": -4.3}}, "shares_within_0.3_eV_of_the_valence_band_top_percent": {"Se 4p": 81, "O 2p": 9, "H 1s": 4, "C 2p": 2, "the rest": 3}, "shares_within_0.3_eV_of_the_conduction_band_bottom_percent": {"Se 4p": 92, "H 1s": 3, "C 2p": 2, "the rest": 3}, "shares_of_the_highest_filled_state_percent": {"Se 4p": 90, "H 1s": 4, "C 2p": 2, "O 2p": 1, "the rest": 2}, "shares_of_the_lowest_empty_state_percent": {"Se 4p": 91, "H 1s": 3, "C 2p": 2, "the rest": 4}}, "ground_state": {"method": "r²SCAN+rVV10", "program": "our DFT code", "energy_above_hull_meV_per_atom": 272, "magnetic_order": "none"}, "notes_on_the_results": {"notes": ["What a shell has below the lowest energy that is counted, as in the 2s bands of N, O and F, is left out, so its count can be short. That limit may run through a band here, so the marks and centres of H 1s and S 3p may depend on it.", "The remaining notes are on the crystal's structure and ground state.", "In our tests on crystals of molecules, so narrow a gap in r²SCAN+rVV10 was typically 25 to 40% narrower than HSE06's, which may itself be too narrow."]}, "run_times": {"this_property": ["Our DFT code, r²SCAN+rVV10 single point with density of states (36 atoms, 48 k-points, 486-point k-mesh for the density of states): 2.3 min on 16 vCPUs (Intel Xeon)."]}}